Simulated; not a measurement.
{"formula": "SrTaO2N", "space_group": "I4/mcm", "property": "Seebeck coefficient against doping and temperature", "of": {"carriers": "electrons"}, "method": {"name": "Boltzmann equation at a constant relaxation time, on HSE06's bands with spin–orbit coupling", "program": "The DFT code and BoltzTraP2 26.3.1", "known_error": "In our only tests with gaps over 1 eV in r²SCAN, on three oxides and TiCoSb, whose gaps reach 2.2 eV, it fell short of all 14 measured coefficients, typically by a third. Our tests had bands that were fitted to HSE06's levels at fewer k-points."}, "notes": ["Each mass is that of one parabolic band with as many electrons and the same conductivity or Seebeck coefficient.", "The values without an axis are for grains of all orientations side by side.", "While one sign of carrier conducts, the coefficient depends on how the relaxation time changes with energy, and not on its length. The second set of values has scattering in proportion to the density of states, which in doped crystals missed measurements by more, nearly always falling short, and sometimes had the wrong sign.", "The highest power factor is sought among the dopings of 10¹⁷ to 10²¹ per cm³ that give the coefficient the carriers' own sign, and leave the Fermi level within 0.5 eV of the gap.", "Doping only moves the Fermi level in the static crystal's bands, which is crude at 10²¹ per cm³. Phonon drag and polarons are left out, and whether the crystal can be so doped or so heated isn't calculated.", "The remaining notes are on the crystal's structure and ground state.", "A real form can lie above another if it is made at high pressure or temperature. DFT can also misrank two forms, as r²SCAN puts rutile above anatase, and hcp Co above bcc.", "The gap in r²SCAN is typically 20 to 30% too narrow, by our tests."], "caution": "The crystal's structure or ground state is in some doubt; see the notes after the results.", "structure": {"cell": {"a": 5.621, "c": 8.191}, "sites": [["Sr", "4b", 0, 0.5, 0.25], ["Ta", "4c", 0, 0, 0], ["O", "8h", 0.2026, 0.7026, 0], ["N", "4a", 0, 0, 0.25]], "relaxed_in": "r²SCAN", "starting_structure": "a calculated one from the Materials Project"}, "values": {"net_doping_per_cm3": [1e+18, 1e+19, 1e+20, 1e+21], "seebeck_coefficient_microvolt_per_K": {"300 K": [-510, -319, -161, -47], "600 K": [-634, -436, -248, -88], "900 K": [-691, -493, -298, -122]}, "seebeck_coefficient_with_scattering_by_density_of_states_microvolt_per_K": {"300 K": [-393, -208, -88, -32], "600 K": [-536, -342, -172, -61], "900 K": [-615, -418, -232, -89]}, "seebeck_coefficient_by_axis_microvolt_per_K": {"a": {"300 K": [-526, -334, -168, -52], "600 K": [-646, -449, -258, -98], "900 K": [-704, -506, -311, -133]}, "c": {"300 K": [-501, -312, -157, -42], "600 K": [-626, -429, -241, -81], "900 K": [-682, -484, -289, -112]}}, "conductivity_over_relaxation_time_1e18_per_ohm_m_s": {"300 K": [0.068, 0.67, 6.6, 63], "600 K": [0.066, 0.66, 6.5, 62], "900 K": [0.064, 0.64, 6.3, 60]}, "conductivity_over_relaxation_time_by_axis_1e18_per_ohm_m_s": {"a": {"300 K": [0.035, 0.35, 3.7, 40], "600 K": [0.038, 0.38, 3.9, 40], "900 K": [0.039, 0.39, 3.9, 40]}, "c": {"300 K": [0.13, 1.3, 12, 110], "600 K": [0.12, 1.2, 12, 100], "900 K": [0.11, 1.1, 11, 100]}}, "undoped_seebeck_coefficient_microvolt_per_K": {"900 K": -78}, "undoped_seebeck_coefficient_with_scattering_by_density_of_states_microvolt_per_K": {"900 K": 65}, "undoped_seebeck_coefficient_by_axis_microvolt_per_K": {"a": {"900 K": -821}, "c": {"900 K": 192}}, "undoped_conductivity_over_relaxation_time_1e18_per_ohm_m_s": {"900 K": 7.8e-05}, "undoped_conductivity_over_relaxation_time_by_axis_1e18_per_ohm_m_s": {"a": {"900 K": 3.1e-05}, "c": {"900 K": 0.00017}}, "undoped_carriers_of_each_sign_per_cm3": {"900 K": 640000000000000.0}, "fermi_level_above_the_conduction_band_bottom_eV": {"300 K": [-0.07, -0.01, 0.07, 0.26], "600 K": [-0.22, -0.1, 0.03, 0.25], "900 K": [-0.4, -0.22, -0.03, 0.23]}, "conductivity_mass_in_electron_masses": {"300 K": [0.42, 0.42, 0.43, 0.45], "600 K": [0.43, 0.43, 0.43, 0.46], "900 K": [0.44, 0.44, 0.44, 0.47]}, "seebeck_mass_in_electron_masses": {"300 K": [1.1, 1.2, 1.5, 1.6], "600 K": [1.5, 1.5, 1.5, 1.6], "900 K": [1.5, 1.5, 1.6, 1.5]}, "highest_power_factor_over_relaxation_time_1e10_W_per_m_K2_s": {"300 K": 20, "600 K": 55, "900 K": 92}, "doping_at_that_power_factor_per_cm3": {"300 K": 3e+20, "600 K": 4e+20, "900 K": 7e+20}, "seebeck_coefficient_at_that_power_factor_microvolt_per_K": {"300 K": -100, "600 K": -139, "900 K": -151}, "gap_of_these_bands_eV": 1.93}, "ground_state": {"method": "r²SCAN", "program": "dft", "energy_above_hull_meV_per_atom": 48, "magnetic_order": "none"}, "notes_on_the_results": {"notes": ["HSE06's levels were calculated at every k-point. A rough fit to them, from r²SCAN's bands, served only to choose the first of those k-points.", "The bands have a gap of 1.93 eV, against a gap of 1.11 eV in r²SCAN with spin–orbit coupling.", "Within 0.3 eV of their bottom, the conduction bands have minima at Γ (one valley) and at Γ (one valley, 0.03 eV higher).", "The sums count the calculated bands' states within 1.2 eV of the band edges, with BoltzTraP2's limit on the Fermi function's argument (fd._FD_XMAX) set to 60. For the second set, our script finds the mean squared velocity at each energy in bins of 0.005 meV, on up to eight randomly shifted k-meshes.", "BoltzTraP2 interpolated the bands from 369 k-points that symmetry leaves distinct, and misses further points near the edges by about 1 meV. As a check, the sums were repeated with those further points in the interpolation, with other random shifts. That changes the given tables of Seebeck coefficients and conductivities by 1% or less, with a coefficient's size taken as at least 86 μV/K and at most 500.", "The undoped values hang on the gap, and the coefficient above all on the assumption that electrons and holes have the same relaxation time. At 900 K the two sets disagree even in its sign, so the bands alone don't settle it. At 900 K they hold only for a perfect crystal, since a real one's defects can outnumber so few carriers. At 300 and 600 K so few carriers cross the gap that they aren't given.", "The remaining notes are on the crystal's structure and ground state.", "The crystal lies 48 meV per atom above another structure of this formula, one from the Materials Project in space group Pmc2_1."]}, "run_times": {"this_property": ["r²SCAN+SOC single point with band energies, 5 runs (10 atoms, 75 k-points): from 11 s (bands at 48 k-points) to 27 s (bands at 155 k-points) on 16 vCPUs (AMD EPYC), summing to 83 s.", "r²SCAN+SOC single point with band energies, 2 runs (10 atoms, 75 k-points): 14 s (bands at 8 k-points) and 21 s (bands at 12 k-points) on 4 vCPUs (AMD EPYC).", "Gaussian-process model of a hybrid's correction to the bands, 4 runs: 1 to 2 s each on 4 vCPUs (Intel Xeon), summing to 7 s.", "HSE06+SOC single point with band energies, 9 runs (10 atoms, 75 k-points, light settings): from 75 s (bands at 12 k-points) to 6.9 min (bands at 93 k-points) on 16 vCPUs, summing to 28 min.", "BoltzTraP2, band interpolation and Boltzmann transport, 2 runs (10 atoms, 8 bands): 40 s (393 irreducible k-points) and 44 s (369 irreducible k-points) on 4 vCPUs (AMD EPYC).", "BoltzTraP2, band interpolation and search for valleys (10 atoms, 8 bands, 369 irreducible k-points): 30 s on 4 vCPUs (AMD EPYC).", "Together these used 7.9 vCPU-hours."]}}